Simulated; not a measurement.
{"formula": "C7H5N3O", "space_group": "P2_1/c", "property": "band gap", "method": {"name": "HSE06, without phonons or spin–orbit coupling, but for the values that name the coupling", "program": "dft", "known_error": "In our tests on 150 semiconductors to which it gave 1 to 4 eV, HSE06 missed the measured gap by 0.3 eV on average, and was up to about 1 eV too narrow in ionic ones."}, "notes": ["Coordinates of k are in the reciprocal axes of the conventional cell."], "values": {"band_gap_eV": 3.48, "gap_type": "direct", "valence_top_at": "zone-boundary point k = (0.5, 0, 0)", "conduction_bottom_at": "zone-boundary point k = (0.5, 0, 0)", "least_direct_gap_eV": 3.48, "band_gap_with_spin_orbit_eV": 3.48}, "structure": {"cell": {"a": 3.611, "b": 13.691, "c": 12.813, "beta": 90.46}, "sites": [["C", "4e", 0.0491, 0.1466, 0.3857], ["C", "4e", 0.0505, 0.6656, 0.5503], ["C", "4e", 0.1033, 0.2362, 0.0138], ["C", "4e", 0.1075, 0.7122, 0.1836], ["C", "4e", 0.1596, 0.6911, 0.6515], ["C", "4e", 0.3265, 0.6179, 0.7206], ["C", "4e", 0.3931, 0.5219, 0.6815], ["H", "4e", 0.0941, 0.0711, 0.3637], ["H", "4e", 0.0864, 0.5923, 0.5204], ["H", "4e", 0.1948, 0.2185, 0.0922], ["H", "4e", 0.1919, 0.6882, 0.2606], ["H", "4e", 0.3136, 0.1078, 0.5608], ["O", "4e", 0.4211, 0.0699, 0.6295], ["N", "4e", 0.153, 0.1715, 0.4827], ["N", "4e", 0.4569, 0.0551, 0.149], ["N", "4e", 0.4276, 0.6418, 0.8149]], "relaxed_in": "r²SCAN+rVV10", "starting_structure": "a measured one from the Crystallography Open Database"}, "ground_state": {"method": "r²SCAN+rVV10", "program": "dft", "energy_above_hull_meV_per_atom": 379, "band_gap_eV": 2.63, "magnetic_order": "none"}, "notes_on_the_results": {"notes": ["Spin–orbit coupling doesn't change the gap in r²SCAN on this structure, and so is taken not to change HSE06's.", "The remaining notes are on the crystal's structure and ground state.", "Its volume ends 6% smaller than in the measured structure from which it began. The calculation leaves out thermal and zero-point expansion."]}, "run_times": {"this_property": ["HSE06 single point with band energies (64 atoms, 20 k-points, bands at 6 k-points): 25 s on 32 vCPUs (AMD EPYC).", "r²SCAN single point, 2 runs (64 atoms): 6 s (20 k-points) and 11 s (64 k-points) on 16 vCPUs (AMD EPYC).", "r²SCAN single point with band energies, 3 runs (64 atoms, 20 k-points): from 12 s (bands at 57 k-points) to 26 s (bands at 15 k-points) on 16 vCPUs, summing to 53 s.", "r²SCAN+SOC single point with band energies (64 atoms, 20 k-points, with a search for the band edges over many further k-points): 58 s on 16 vCPUs (Intel Xeon).", "Together these used 47 vCPU-minutes.", "Of these, the runs added for a study of the band edges with spin–orbit coupling (methods run: r²SCAN, r²SCAN+SOC) used 34 vCPU-minutes.", "A calculation may also rest on runs that weren't added for it."]}}